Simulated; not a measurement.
{"material": "amorphous Sr₀.₆Si₀.₄O₁.₄ on Si", "family": "amorphous insulators on silicon, germanium and other cubic channels", "design": {"channel": "Si", "host": "Sr", "guest": "Si", "share": 0.4, "nitrogen": 0}, "what": "band alignment of amorphous Sr₀.₆Si₀.₄O₁.₄ and Si(001), as the mean of 10 stacks", "method": "A stack is periodic, with two abrupt interfaces on Si(001), and has no native oxide, interlayer, hydrogen or fixed charge. The insulator has just enough extra anions to take the electrons of the faces' cut bonds. The insulator was melted and quenched between the faces by the learned potential PET-MAD, with every mass set to 25 u, under restraints that keep the channel whole, its back bonds free of anions, the anions apart and the film unpolarised. Then r²SCAN relaxed it for up to about eight steps at one k-point, with the channel's inner planes held, and lined up the two sides by the potentials at their atoms. The insulator's edges are medians over 6 cells of the glass alone, which PET-MAD quenched and r²SCAN relaxed. They are from PBE0 with 1/ε∞ of exact exchange, in one snapshot of PET-MAD's zero-point and 300 K vibrations. The channel's edges are HSE06's at r²SCAN's lattice, with the valence edge raised as spin–orbit coupling raises r²SCAN's. The code is our DFT code, but for the channel's lattice and spin–orbit shift and the glass's ε∞, which are VASP's. The optical permittivity is from r²SCAN in VASP.", "check_against_measurements": {"summary": "This method failed its check, against internal photoemission from one group on 12 channels and photoemission from seven groups on silicon. Between channels, a change in the insulator's conduction edge over the channel's valence edge was 0.68 eV off (root mean square), where 0.5 was allowed and predicting no change gives 0.70. A change of insulator was 0.69 eV off for electrons, against 0.64, and 0.87 for holes, against 0.92. Without silica, both were about twice as far off as predicting no change. Against internal photoemission, the conduction edges of insulators other than silica lay 0.5 eV too low on silicon, on average, and 0.5 eV too high on germanium. Barriers for holes were 0.7 eV too high on average, and Al₂O₃'s and HfO₂'s on silicon 0.9 to 2.3 eV too high. Nine of the alloy channels weren't compared, SiGe among them. The channel's gap, which the barrier for electrons subtracts, is unchecked, as are the density, the permittivity and the bonds.", "properties": {}}, "caveats": ["The potential feels no long-range field, and it sets where the ions near the interface end up, and so the interface's dipole. Melting eight pairs again in r²SCAN moved their mean barriers by up to 0.7 eV, and the standard errors leave that out.", "A stack has a gap if r²SCAN gives it over 0.3 eV at its one k-point. The others are averaged in, and the mean is unsound if they are the majority.", "By our own rule, a cell is partly crystallised if its cations' strongest Bragg peak is over half a perfect crystal's. Glassy ones have 0.15 to 0.4 of it, and some lie between.", "The hybrid's gaps of these glasses can miss those of real films by about 2 eV either way. Silica's is 9.9 eV against a measured 8.9 (Afanas'ev and Stesmans, 2000)."], "percent_of_stacks_with_a_gap": 100.0, "channel_gap_ev": 1.117, "values": {"electron_barrier_ev": 1.841, "hole_barrier_ev": 3.411, "insulator_gap_ev": 6.369, "density_g_cm3": 3.688, "optical_permittivity": 2.688}, "standard_errors_of_sampling": {"electron_barrier_ev": 0.185, "hole_barrier_ev": 0.213, "insulator_gap_ev": 0.111, "density_g_cm3": 0.044, "optical_permittivity": 0.018}, "standard_deviation_between_stacks_ev": 0.568, "with_the_glass_edges_from": {"r2scan": {"electron_barrier_ev": 1.024, "hole_barrier_ev": 1.597}, "hse06": {"electron_barrier_ev": 1.266, "hole_barrier_ev": 2.341}, "dielectric_dependent_pbe0_at_rest": {"electron_barrier_ev": 1.966, "hole_barrier_ev": 3.463}}, "partly_crystallised_but_counted_with_the_rest": {"stacks": "0 of 10", "cells_of_the_glass": "0 of 6"}, "definitions": "The barrier for holes is the channel's valence edge less the insulator's, and that for electrons is the insulator's conduction edge less the channel's. By our own rule, the glass's valence edge passes over one filled level for every 20 anions, which in oxides usually puts it 0.2 to 0.7 eV under the highest, and with nitrogen can put it further. Its conduction edge passes over up to as many empty levels that are spread over fewer than ten atoms.", "run_times": ["r²SCAN and HSE06 on the channel's crystal in our DFT code (8 atoms): 26 s on 16 vCPUs (Intel Xeon).", "melt, quench and vibrations of the glass with PET-MAD, 6 runs (108 atoms): 1,565 to 3,192 s each on 4 vCPUs (AMD EPYC).", "r²SCAN relaxation of the glass in our DFT code, 6 runs (108 atoms): 127 to 496 s each on 16 vCPUs (AMD EPYC, Intel Xeon).", "levels of the glass in our DFT code, once with HSE06 and twice with dielectric-dependent PBE0, 6 runs (108 atoms): 203 to 370 s each on 16 vCPUs (AMD EPYC, Intel Xeon).", "melt and quench of the insulator on the channel with PET-MAD, 10 runs (224 atoms): 616 to 2,102 s each on 16 vCPUs (AMD EPYC, Intel Xeon).", "r²SCAN relaxation of the stack in our DFT code, 10 runs (224 atoms): 123 to 232 s each on 16 vCPUs (AMD EPYC, Intel Xeon)."]}